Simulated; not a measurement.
{"formula": "Ca2CoZrO6", "space_group": "P2_1/c", "property": "altermagnetism and spin splitting", "method": {"name": "r²SCAN+U (U = 2.3 eV on Co)", "program": "dft", "known_error": "Its classing of a given order agreed with a second analysis for all 137 antiferromagnets in our tests, and r²SCAN overstated the largest splitting by 40% in the one metal that we set against photoemission (Yang et al., arXiv:2405.12575)."}, "notes": ["These values belong to the calculated collinear order, which may well not be the real one, and another order would have others.", "The remaining notes are on the crystal's structure and ground state.", "In our tests on oxides, the gap in r²SCAN with a U missed measured ones by 0.5 eV on average, and was about as often too wide as too narrow.", "r²SCAN+U can choose the wrong magnetic order, or give one to a crystal that really has none."], "caution": "Some of these results are doubtful; see the notes after them.", "structure": {"cell": {"a": 5.41, "b": 5.489, "c": 9.36, "beta": 124.81}, "sites": [["Ca", "4e", 0.2377, 0.0439, 0.7483], ["Co", "2a", 0, 0, 0], ["Zr", "2d", 0.5, 0, 0.5], ["O", "4e", 0.1525, 0.2208, 0.4578], ["O", "4e", 0.2355, 0.6984, 0.4574], ["O", "4e", 0.3186, 0.0214, 0.2374]], "relaxed_in": "r²SCAN+U (U = 2.3 eV on Co)", "starting_structure": "a guess, made by putting other elements into a known structure and scaling its cell"}, "values": {"is_altermagnet": true, "largest_spin_moment_within_a_sphere_μB": 1.01, "wave_type": "d", "mean_splitting_in_the_top_1_eV_of_filled_states_eV": 0.028, "mean_splitting_in_the_bottom_1_eV_of_empty_states_eV": 0.031, "largest_splitting_in_those_filled_states_eV": 0.191, "is_clearly_below_other_sorts_of_order": false, "best_other_order_less_best_altermagnet_meV_per_magnetic_atom": 0.0}, "ground_state": {"method": "r²SCAN+U", "program": "dft", "energy_above_hull_meV_per_atom": 65, "magnetic_order": "antiferromagnetic"}, "notes_on_the_results": {"notes": ["In the calculated order, spins are opposed in 2/3 of the Co–Co pairs at 5.42 Å and in all at 5.46 Å. The real crystal's pattern can be another.", "It is an altermagnet, of d-wave type. No translation or inversion takes one spin's atoms to the other's, but a twofold screw rotation does. So the two spins' bands are split, with a sign that changes across two surfaces through Γ. Of the orders that were searched, the best that isn't an altermagnet lies within 0.5 meV per Co of it, which is too close to rank. That compares the best order of each sort on the structure and k-points of the search's rougher runs, and so leaves out what each gains by relaxing. An order that alternates from cell to cell is no altermagnet. For each of the 7 distinct ways to double the cell, the one that is most like this order was also run, with no atom moved from this order's own relaxed structure. The lowest of those, which alternates across the (011) planes, lies within 0.5 meV per Co of it, which is too close to rank. The energy that is given for the best other order counts the lowest of the doubled cells too.", "The splittings leave out spin–orbit coupling, and are between each band and the same band of the other spin at its k-point. A mean splitting is over a mesh of 1,009 k-points that is skewed to keep off the planes where symmetry allows no splitting. The largest splitting found in the top 1 eV of the filled states is 0.19 eV, between −0.86 and −0.67 eV from the valence top, at a point near k = (0.03, 0.02, −0.19). Bands are paired in order of energy, which understates a splitting where they cross. Here k is in the reciprocal axes of the conventional cell."]}, "run_times": {"this_property": ["r²SCAN+U single point with band energies, 2 runs (20 atoms, 180 k-points, bands at 252 k-points, spin-polarised): 46 to 52 s each on 16 vCPUs (AMD EPYC).", "r²SCAN+U single point, 8 runs (spin-polarised): from 20 s (20 atoms, 96 k-points) to 81 s (40 atoms, 48 k-points) on 16 vCPUs (AMD EPYC), summing to 6.6 min.", "Together these used 2.2 vCPU-hours."]}}